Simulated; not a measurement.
{"material": "amorphous Zr₇₂Ta₂₁Lu₇ oxide", "nominal_atomic_percent": {"Lu": 2.28, "O": 67.43, "Ta": 6.84, "Zr": 23.45}, "how_its_cells_were_made": "The learned potential PET-MAD-S 1.6 cooled 6 melts of about 100 atoms (starting temperature 3600 to 4200 K) at 86 to 250 K/ps, with its pressure corrected to DFT's, to 45% of their starting temperature, and then to 300 K in a few ps. VASP, in r²SCAN+rVV10 without spin, then relaxed each glass's atoms and volume at 0 K. Springs kept the hot anions from pairing. So fast a quench leaves more disorder than a real glass has, and the composition may really crystallise or unmix.", "cell": "Number 3 of 6. One cell's values scatter about the glass's.", "atoms_in_the_cell": {"Lu": 3, "O": 68, "Ta": 7, "Zr": 23}, "structure": {"method": "A learned potential's quench, last relaxed in r²SCAN+rVV10 by our DFT code.", "cubic_cell_side_angstrom": 10.88, "positions_angstrom": {"Lu": [[5.27, 2.18, 9.73], [5.66, 7.87, 1.29], [1.46, 9.66, 3.47]], "O": [[9.66, 8.78, 9.77], [1.55, 0.3, 5.35], [7.34, 1.54, 10.35], [5.17, 0.33, 8.75], [2.26, 3.72, 8.32], [0.07, 6.61, 3.86], [6.21, 0.36, 5.96], [8.72, 4.04, 0.09], [9.27, 8.38, 2.56], [5.23, 3.55, 7.65], [2.04, 0.4, 8.18], [6.9, 9.74, 2.65], [6.1, 7.53, 8.13], [0.08, 3.32, 9.73], [4.22, 8.28, 10.48], [7.82, 9.47, 5.17], [2.46, 6.15, 0.28], [5.26, 1.09, 0.98], [9.92, 3.3, 4.88], [9.18, 4.03, 7.76], [0.68, 9.37, 1.34], [8.32, 6.53, 4.7], [5.05, 3.74, 0.79], [2.26, 7.77, 2.56], [10.48, 9.19, 4.63], [7.26, 3.4, 5.06], [5.98, 6.24, 10.51], [9.41, 7.54, 7.16], [6.95, 3.75, 2.47], [2.53, 0.49, 2.69], [9.66, 4.69, 2.75], [3.97, 5.64, 8.39], [8.76, 1.01, 4.78], [1.35, 2.58, 4.01], [4.14, 5.66, 5.66], [0.78, 8.81, 7.37], [10.61, 6.48, 1.24], [7.4, 9.56, 7.76], [9.78, 0.93, 9.42], [4.65, 6.15, 2.37], [2.17, 8.18, 5.17], [7.41, 1.36, 2.5], [3.84, 10.43, 5.24], [3.79, 2.99, 2.86], [7.63, 1.79, 7.48], [10.75, 0.45, 3.2], [6.79, 3.93, 9.56], [5.25, 1.34, 3.95], [3.88, 2.71, 5.83], [1.05, 1.01, 0.03], [4.55, 8.7, 3.09], [10.39, 5.88, 9.47], [3.65, 8.72, 7.98], [10.04, 2.51, 1.71], [6.58, 9.31, 10.76], [7.12, 5.69, 6.88], [9.1, 10.65, 1.19], [9.92, 0.06, 6.83], [2.47, 5.35, 3.48], [1.3, 8.2, 9.99], [5.59, 8.02, 5.32], [7.54, 6.44, 1.8], [1.44, 3.76, 1.45], [10.52, 5.49, 6.02], [1.77, 4.46, 6.0], [1.38, 6.45, 7.94], [3.17, 2.2, 10.03], [0.42, 2.41, 7.27]], "Ta": [[9.08, 6.61, 2.95], [8.08, 0.05, 6.67], [10.62, 7.61, 8.69], [1.25, 7.58, 1.02], [3.49, 4.37, 6.84], [1.59, 1.93, 9.17], [5.56, 2.35, 2.31]], "Zr": [[9.0, 10.17, 3.41], [0.71, 4.63, 4.28], [3.76, 7.05, 4.08], [7.15, 0.08, 0.83], [10.57, 4.47, 0.58], [3.14, 1.41, 4.38], [5.98, 5.51, 8.56], [7.26, 7.76, 6.47], [1.02, 1.74, 2.0], [10.77, 1.44, 5.59], [2.46, 9.85, 6.78], [3.01, 7.23, 9.24], [8.6, 4.71, 5.97], [0.4, 4.54, 7.85], [0.16, 7.64, 5.67], [8.74, 2.63, 9.28], [5.7, 9.83, 4.37], [5.48, 9.33, 9.03], [3.34, 4.73, 1.74], [6.9, 4.8, 0.64], [8.68, 2.76, 3.22], [10.44, 10.41, 10.66], [5.97, 2.3, 6.09]]}}, "density": {"method": "The volume that VASP's r²SCAN+rVV10 gave after the learned potential's quench.", "known_error": "It was 4% from the measured density (root mean square) in 45 oxide glasses and dense films.", "g_per_cm3": 6.42}, "thermal_conductivity": {"method": "Calculated by the harmonic theory of Allen and Feldman, in r²SCAN+rVV10 without spin, by our plane-wave PAW DFT code. That relaxed the cell's atoms again at its volume, to 0.003 eV/Å, and found its force constants by perturbation theory, at 500 eV and Γ. They were interpolated to 4×4×4 wavevectors, with the long-ranged forces of the Born charges. A mode's diffusivity sums its couplings to the others by the heat flux, and we gave that sum's delta function a Gaussian's standard deviation of 1.1 meV, which is four spacings of the lower half of the modes. The modes have Bose–Einstein statistics, and the structure is frozen at every temperature. Anharmonicity, the long free paths of sound waves, any electrons' heat and a film's interfaces are left out.", "known_error": "It usually reads low, and it failed its check on films. For about 55 bulk oxide glasses at room temperature, it gave a median 0.8 of the measured value, and 0.65 to 1.1 for eight in ten. About a quarter of those were measured as diffusivities, which we multiplied by our own heat capacities. For 19 oxide and nitride films the median was 0.8 too, but that range was 0.5 to 1.6, and it predicted the changes between one laboratory's films no better than assuming none. In–Zn and In–Ga–Zn oxides read 0.45 to 0.75, and no oxide of Hf or Zr could be checked. Other temperatures are nearly unchecked, and the cold values can be much lower still, as Si₃N₄'s was at 100 K.", "at_300_k_w_per_m_k": 0.903, "along_x_y_and_z_at_300_k_w_per_m_k": [0.869, 0.952, 0.889], "by_temperature_w_per_m_k": {"100 K": 0.43, "150 K": 0.612, "200 K": 0.744, "250 K": 0.837, "300 K": 0.903, "400 K": 0.985, "500 K": 1.03, "600 K": 1.06}}, "dielectric_response": {"method": "Perturbation theory in r²SCAN+rVV10 by our DFT code, on a shifted 2×2×2 mesh, with the ions' part from the harmonic modes at Γ. One soft mode can dominate that part in a cell.", "known_error": "These weren't themselves checked against measurements. In 356 oxide cells both constants were a median 2% above those of a method in VASP, whose static constant erred by about 25% against measured oxides. That one was 1.6 to 1.8 times too high for five of nine films with much La or Zr, and only 0.4 to 0.6 of the four highest measured constants, those of Nb₂O₅, SrTa₂O₆, LaLuO₃ and a bismuth borate.", "electronic_dielectric_constant": 4.56, "static_dielectric_constant": 22.2, "mean_born_charges_e": {"Lu": 3.94, "O": -2.54, "Ta": 5.71, "Zr": 5.25}}, "notes_on_the_results": {"remarks": ["2 of the 6 melts showed Bragg peaks at first, and ended amorphous only when cooled again, faster."]}, "run_times": ["r²SCAN+rVV10 relaxation, perturbation theory with a field and Allen–Feldman sums in our DFT code (101 atoms): 594 s on 16 vCPUs (AMD EPYC)."]}